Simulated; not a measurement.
{"formula": "CsAlP2Se3S4", "space_group": "C2", "property": "relaxed structure and formation energy", "method": {"name": "r²SCAN+rVV10", "program": "dft"}, "notes": ["The hull is built from a list of measured and predicted phases of these elements, in the same method. Most of those were relaxed by a learned potential and then loosely by DFT, which in a few left the potential's cell as it was.", "A label such as Se1 counts that element's sites, in the structure's order.", "Our list of phases has no other structure of this formula, so none was compared.", "The gap in r²SCAN+rVV10 is typically 20 to 30% too narrow, by our tests."], "values": {"formation_energy_eV_per_atom": -0.691, "energy_above_hull_meV_per_atom": 2, "cohesive_energy_eV_per_atom": 3.6, "band_gap_eV": 2.33, "gap_is_direct": true, "least_direct_gap_eV": 2.33, "density_g_per_cm3": 3.31, "volume_Å3_per_atom": 26.78, "magnetic_order": "none", "dimensions_of_bonding": 3, "is_polar": true, "nearest_neighbours_Å": {"P–S": 2.02, "P–Se": 2.19, "Al–S": 2.44, "Cs–S": 3.6}, "neighbours": {"Cs": "4 S (2 at 3.60 and 2 at 3.67 Å) and 6 Se (2 at 3.65, 2 at 3.81 and 2 at 3.97 Å)", "Al": "4 S (2 at 2.44 and 2 at 2.45 Å) and 2 Se at 2.55 Å [AlS₄Se₂ octahedron, angles 84 to 103°]", "P": "2 S at 2.02 and 2.03 Å and 2 Se at 2.19 and 2.29 Å", "Se1": "2 P at 2.29 Å (106° apart) and 2 Cs at 3.65 Å", "Se2": "1 P at 2.19 Å, 1 Al at 2.55 Å (P–Se–Al 82°) and 2 Cs at 3.81 and 3.97 Å", "S1 and S2": "1 P at 2.02 to 2.03 Å, 1 Al at 2.44 to 2.45 Å (P–S–Al 88 to 117°) and 1 Cs at 3.60 to 3.67 Å"}, "shortest_distances_of_other_pairs_Å": {"Cs–P": 4.33}, "lowest_mixture_of_other_formulas": [{"formula": "CsAlP2S7", "space_group": "C2", "share_of_atoms": 0.571, "formation_energy_eV_per_atom": -0.786, "structure_is_from": "OQMD"}, {"formula": "CsAlP2Se7", "space_group": "C2", "share_of_atoms": 0.429, "formation_energy_eV_per_atom": -0.568, "structure_is_from": "OQMD"}], "energy_above_that_mixture_meV_per_atom": 2}, "structure": {"cell": {"a": 8.893, "b": 9.675, "c": 6.899, "beta": 96.87}, "sites": [["Cs", "2a", 0, 0, 0], ["Al", "2b", 0, 0.6119, 0.5], ["P", "4c", 0.204, 0.2665, 0.5765], ["Se", "2b", 0, 0.1231, 0.5], ["Se", "4c", 0.1542, 0.6384, 0.2132], ["S", "4c", 0.143, 0.4416, 0.7065], ["S", "4c", 0.1774, 0.7833, 0.6554]], "relaxed_in": "r²SCAN+rVV10", "before_relaxation": {"source": "a calculated one from the Open Quantum Materials Database", "space_group": "C2", "cell": {"a": 8.962, "b": 9.812, "c": 7.181, "beta": 97.4}, "sites": [["Cs", "2a", 0, 0, 0], ["Al", "2b", 0, 0.5953, 0.5], ["P", "4c", 0.2063, 0.2521, 0.5732], ["Se", "2b", 0, 0.1101, 0.5], ["Se", "4c", 0.1518, 0.6235, 0.2212], ["S", "4c", 0.1484, 0.4273, 0.6975], ["S", "4c", 0.1758, 0.7659, 0.6505]]}}, "notes_on_the_results": {"notes": ["DFT reaches this structure both by itself and after a learned potential has taken the relaxation's first steps. No distortion of lower symmetry was looked for, except any that an order of spins or orbitals brings, so the crystal may be unstable against one.", "Through its 2 Se and 4 S, Al shares edges with 2 P, and corners with 2 P. Through its 2 Se and 2 S, P shares an edge with 1 Al, and corners with 1 Al and 1 P (P–Se–P 106°). That count leaves out Cs.", "The formation energy is relative to bcc Cs, fcc Al, black P (measured enthalpies usually start from red P or else from white P, which lies higher), trigonal Se and orthorhombic S₈.", "No moments survive from a start with parallel spins.", "The band gap is direct, at Γ."], "on_the_method": {"known_error": "On compounds with a large volume per atom in our tests, it missed measured formation enthalpies by 0.06 eV per atom and volumes by 1.7% on average. Its competing phases and elements may have used any of our builds. Put on one zero, their energies agreed within 0.13 meV per atom in nine of ten, but about one magnetic run in fifty ended in another state."}}, "run_times": {"relaxation_and_ground_state": ["The learned potential PET-MAD, first guess at the structure, which DFT may not use (11 atoms): 14 s on 4 vCPUs (AMD EPYC).", "r²SCAN+rVV10 single point, 2 runs (11 atoms, 32 k-points, spin-polarised): 18 to 27 s each on 4 vCPUs (Intel Xeon).", "r²SCAN+rVV10 single point (11 atoms, 144 k-points): 13 s on 16 vCPUs (Intel Xeon).", "r²SCAN+rVV10 relaxation (11 atoms, 32 k-points, 8 steps): 18 s on 16 vCPUs (Intel Xeon).", "r²SCAN+rVV10 relaxation (11 atoms, 24 k-points, 8 steps): 26 s on 4 vCPUs (Intel Xeon).", "r²SCAN+rVV10 single point with band energies (11 atoms, 36 k-points, bands at 84 k-points): 17 s on 16 vCPUs (Intel Xeon).", "r²SCAN+rVV10 single point with band energies (11 atoms, 36 k-points, bands at 5 k-points): 24 s on 4 vCPUs (Intel Xeon).", "Together these used 20 vCPU-minutes."]}}